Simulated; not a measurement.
{"formula": "RbI", "space_group": "Fm-3m", "property": "the elastic constants, and the bulk, shear and Young's moduli, in HSE06+D3", "method": {"name": "small strains in HSE06, starting from the crystal as relaxed in HSE06+D3", "program": "dft", "run_in": "HSE06+D3", "as_run": ["The DFT code strained the relaxed crystal in HSE06+D3. Its stresses are corrected for a coarse k-mesh by runs of r²SCAN+rVV10."], "in_general": "The crystal is relaxed in HSE06, with D3 dispersion if its ground state is in HSE06+D3 or has layers, chains or molecules, and strained slightly along each independent direction, in its magnetic order. Each cell's atoms are relaxed on a coarse k-mesh, and r²SCAN's change of stress on a fine one corrects for that, except in magnetic, correlated or nearly gapless insulators. The moduli are Hill's means at 0 K. The DFT code relaxes the crystal and each strained cell's atoms, and gives the stresses. Our own scripts combine them and fit the constants."}, "notes": ["The DFT code strained the relaxed crystal in HSE06+D3. Its stresses are corrected for a coarse k-mesh by runs of r²SCAN+rVV10."], "caution": "Some of these results are doubtful; see the notes after them.", "structure": {"cell": {"a": 7.211}, "sites": [["Rb", "4a", 0, 0, 0], ["I", "4b", 0.5, 0.5, 0.5]], "relaxed_in": "HSE06+D3", "starting_structure": "a measured one from the Crystallography Open Database"}, "values": {"bulk_modulus_in_HSE06+D3_in_GPa": 13, "shear_modulus_in_HSE06+D3_in_GPa": 6, "Young's_modulus_in_HSE06+D3_in_GPa": 15}, "notes_on_the_results": {"notes": ["Elastic constants in GPa (atoms relaxed under strains of about 1%): C₁₁ = 35.8, C₁₂ = 1.9, C₄₄ = 2.3.", "A polycrystal, by Hill's mean: bulk modulus 13.2 GPa, shear modulus 5.9 GPa, Young's modulus 15.3 GPa, Poisson's ratio 0.31. The crystal is so anisotropic that the mean is only a rough guide, since Reuss's and Voigt's bounds put the shear modulus between 3.6 and 8.2 GPa.", "Held at the hybrid's lattice and not its own, and with its atoms relaxed, r²SCAN+rVV10 gives a bulk modulus of 15.3 GPa and a shear modulus of 6.3 GPa."]}, "run_times": {"this_calculation": ["r²SCAN+rVV10 relaxation in a fixed cell for the elastic constants, 3 runs (2 atoms, 6×6×6 k-mesh, 1 step): 11 to 17 s each on 4 vCPUs (Intel Xeon), summing to 45 s.", "HSE06+D3 relaxation in a fixed cell for the elastic constants, 2 runs (2 atoms, 3×3×3 k-mesh, 1 step): 3 to 4 s each on 16 vCPUs (Intel Xeon).", "r²SCAN+rVV10 single point for the elastic constants, 4 runs (2 atoms): from 3 s (3×3×3 k-mesh) to 13 s (6×6×6 k-mesh) on 4 vCPUs (Intel Xeon), summing to 32 s.", "Together these used 7.0 vCPU-minutes."]}}